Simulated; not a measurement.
{"formula": "Zn2TiO4", "space_group": "Imma", "property": "electric field gradients and quadrupole couplings", "method": {"name": "r²SCAN", "program": "dft", "known_error": "In our tests on 74 crystals, 83 quadrupole couplings of various elements lay typically 10% from the measured ones, and within 25% four times in five, though small ones can be far off."}, "notes": ["The gradients are for atoms at rest. Vzz is the tensor's principal value of largest size. A coupling is the size of eQVzz/h, for the isotope's tabulated quadrupole moment Q (Stone, IAEA, INDC(NDS)-0833, 2021). A site's number counts its element's sites in the structure's order.", "The remaining notes are on the crystal's structure and ground state.", "The gap in r²SCAN is typically 20 to 30% too narrow, by our tests."], "caution": "The crystal's structure or ground state is in some doubt; see the notes after the results.", "values": {"sites": {"Zn1": {"Vzz_1e21_V_per_m2": 5.28, "asymmetry": 0.08, "Vzz_axis": "at 85° to its shortest bond (to O)", "isotope": "67Zn", "quadrupole_coupling_size_MHz": 15.6, "highest_NQR_line_MHz": 4.67}, "Zn2": {"Vzz_1e21_V_per_m2": 1.71, "asymmetry": 0.35, "Vzz_axis": "along a", "isotope": "67Zn", "quadrupole_coupling_size_MHz": 5.04, "highest_NQR_line_MHz": 1.48}, "Ti": {"Vzz_1e21_V_per_m2": -3.76, "asymmetry": 0.56, "isotope": "49Ti", "quadrupole_coupling_size_MHz": 22.5, "highest_NQR_line_MHz": 4.66}, "O1": {"Vzz_1e21_V_per_m2": 2.92, "asymmetry": 0.44, "isotope": "17O", "quadrupole_coupling_size_MHz": 1.81, "highest_NQR_line_MHz": 0.524}, "O2": {"Vzz_1e21_V_per_m2": 3.42, "asymmetry": 0.43, "isotope": "17O", "quadrupole_coupling_size_MHz": 2.12, "highest_NQR_line_MHz": 0.614}}}, "structure": {"cell": {"a": 5.883, "b": 5.96, "c": 8.612}, "sites": [["Zn", "4c", 0.25, 0.25, 0.25], ["Zn", "4e", 0, 0.25, 0.6388], ["Ti", "4a", 0, 0, 0], ["O", "8h", 0, 0.0131, 0.2255], ["O", "8i", 0.2246, 0.25, 0.997]], "relaxed_in": "r²SCAN", "starting_structure": "a calculated one from the Materials Project"}, "ground_state": {"method": "r²SCAN", "program": "dft", "energy_above_hull_meV_per_atom": 31, "magnetic_order": "none"}, "notes_on_the_results": {"notes": ["The remaining notes are on the crystal's structure and ground state.", "Another structure of this formula, a measured one (COD 1544334) in space group P4_322, lies 19 meV per atom below the crystal."]}, "run_times": {"this_property": ["r²SCAN single point with electric field gradients (14 atoms, 245 k-points): 8 s on 4 vCPUs (AMD EPYC)."]}}